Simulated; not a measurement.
{"formula": "Cu4Au3Al4", "space_group": "I4/mmm", "property": "optical response and colour of a metal", "method": {"name": "r²SCAN", "program": "dft", "known_error": "In our tests on 21 metals, its reflectance near 633 nm missed the measured one by 4 percentage points in the median, but by 19 to 28 in copper, TiN and AuAl₂, and in an earlier test by 38 in VN."}, "notes": ["The spectrum is that of independent particles, without local fields or spin–orbit coupling. The free electrons' damping isn't calculated, but taken as 0.1 eV. The transitions between bands are smeared by 0.1 eV, and their lifetimes, which would smooth peaks and dips, are left out.", "A reflectance is a flat surface's at normal incidence, and the colour is that of its mirror reflection in daylight. They and ε are means over polarisations. The film is free-standing and has that mean ε, and the sunlight is AM1.5G. The sphere is far smaller than the wavelength, and a value for a range is a mean over photon energy.", "r²SCAN puts the filled d bands of Cu and Au too high, so any transitions from them begin too low, in a true metal by some tenths of an eV.", "The lowest plasmon is taken as the first energy at which ε₁ rises through zero with an ε₂ under 2, or under 5 if that zero is sharp. The strongest peak of energy loss can lie far higher. Over 8 eV ε₁ often grazes zero, so the plasmon can be many eV wide, and another zero could have counted. Its energy hasn't been tested against measurement."], "values": {"unscreened_plasma_energy_of_free_electrons_eV": 6.69, "least_unscreened_plasma_energy_over_polarisations_eV": 4.4, "polarisation_of_plasmon_and_onset": "across c", "lowest_plasmon_eV": 15.73, "interband_onset_eV": null, "reflectance_percent": {"450 nm": 58, "550 nm": 60, "633 nm": 67, "650 nm": 69}, "permittivity_at_633_nm": {"ε1": -12, "ε2": 17}, "interband_ε2": {"0.5 eV": 42, "0.75 eV": 35, "1 eV": 38, "1.25 eV": 30, "1.5 eV": 28, "2 eV": 16, "3 eV": 14, "5 eV": 5.4}, "plasmonic_quality_−ε1/ε2_at_633_nm": 0.7, "colour_CIELAB": {"L*": 83, "a*": 3, "b*": 3, "C*": 4}, "sunlight_absorbed_by_an_opaque_piece_percent": 31, "daylight_through_a_10_nm_film_percent": 27, "width_of_hyperbolic_range_eV": 0.0, "absorption_of_a_small_sphere_in_water_um2_per_um3": {"400 to 700 nm": 16, "700 to 1350 nm": 3.3}, "mean_interband_ε2_from_800_to_2500_nm": 34}, "structure": {"cell": {"a": 3.211, "c": 30.159}, "sites": [["Cu", "4e", 0, 0, 0.0904], ["Cu", "4e", 0, 0, 0.27], ["Au", "2a", 0, 0, 0], ["Au", "4e", 0, 0, 0.3601], ["Al", "4e", 0, 0, 0.1866], ["Al", "4e", 0, 0, 0.449]], "relaxed_in": "r²SCAN", "starting_structure": "a calculated one from the Alexandria database"}, "ground_state": {"method": "r²SCAN", "program": "dft", "energy_above_hull_meV_per_atom": 44, "magnetic_order": "none"}, "notes_on_the_results": {"notes": ["The free electrons' plasma energy is 6.69 eV (7.6 across c and 4.4 along c). The plasmon is given for light polarised across c, where the crystal conducts best. With the transitions between bands, the lowest plasmon lies at 15.73 eV, where that polarisation's ε₁ rises through zero and ε₂, with the free electrons' part, is 1.3.", "For light polarised across c, the ε₂ of the transitions between bands is already over 1 at 0.3 eV, the lowest energy that is looked at, so no onset is given. A clear window, in which it stays under 1 just above the plasmon, is looked for only where the plasmon lies under 5 eV.", "At 633 nm, by axis, ε is −14 + 17i across c and −5.8 + 16i along c. Depending on the polarisation, it reflects 71% across c and 58% along c, a contrast of 13 points.", "The absorption of a small sphere of it in water has no strong, clear peak between 0.5 and 5 eV, but rises to 99 μm² per μm³ by 5 eV. The sphere's plasmon needs ε₁ near −3.5 and a small ε₂.", "From 2.15 eV to 2.96 eV, ε₁ is negative for one polarisation and positive for another, and that is the widest of several such stretches. But to count as hyperbolic it has to be larger in size than ε₂ in both, and no such range is 0.05 eV wide. Within that stretch it comes nearest at 2.36 eV, where ε is −10 + 13i across c and 3.9 + 16i along c."]}, "run_times": {"this_property": ["r²SCAN single point with independent-particle optics (11 atoms, 400 k-points, 100-point k-mesh for the optics, 123 bands, k·p interpolation between the k-points): 70 s on 4 vCPUs (AMD EPYC)."]}}